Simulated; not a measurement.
{"formula": "RbLa9Ir4O24", "space_group": "I4/m", "property": "band gap", "method": {"name": "HSE06, without phonons or spin–orbit coupling", "program": "dft", "known_error": "In our one test on a magnet of a 4d or 5d metal HSE06's gap was about 2 eV wider than the measured one, and in 44 magnetic insulators of 3d metals it missed by 0.7 eV on average."}, "notes": ["Whether the gap is direct is judged in the zone of the magnetic cell, which is twice as large as the crystal's primitive cell and folds its bands.", "HSE06 with spin–orbit coupling isn't set up here for magnets.", "Spin–orbit coupling, which is left out, may change this gap.", "An atomic sphere holds only a third to three quarters of a 4d or 5d ion's spin.", "The remaining notes are on the crystal's structure and ground state.", "The ground state's band edges weren't searched for again with spin–orbit coupling, so its gap with that may be too wide. The ground state's two gaps alone don't show whether spin–orbit coupling has inverted the bands.", "The magnetic orders were compared without spin–orbit coupling, which is strong on Ir, and can change which is lowest.", "r²SCAN can choose the wrong magnetic order, or give one to a crystal that really has none."], "caution": "Some of these results are doubtful; see the notes after them.", "structure": {"cell": {"a": 7.729, "c": 17.964}, "sites": [["Rb", "2a", 0, 0, 0], ["La", "2b", 0, 0, 0.5], ["La", "16i", 0.1824, 0.3161, 0.3552], ["Ir", "4c", 0, 0.5, 0], ["Ir", "4e", 0, 0, 0.2603], ["O", "4e", 0, 0, 0.1512], ["O", "4e", 0, 0, 0.3728], ["O", "8h", 0.2074, 0.633, 0], ["O", "16i", 0.0602, 0.7554, 0.2656], ["O", "16i", 0.0987, 0.3675, 0.0879]], "relaxed_in": "r²SCAN", "starting_structure": "a measured one from the Crystallography Open Database"}, "values": {"band_gap_eV": 1.34, "gap_type": "indirect", "least_direct_gap_eV": 1.45, "band_gap_with_spin_orbit_eV": null, "sizes_of_the_largest_moments_within_atomic_spheres_μB": {"Ir": 0.87, "O": 0.22}}, "ground_state": {"method": "r²SCAN", "program": "dft", "energy_above_hull_meV_per_atom": 0, "band_gap_eV": 0.11, "band_gap_with_spin_orbit_eV": 0.24, "magnetic_order": "antiferromagnetic"}, "notes_on_the_results": {"notes": ["HSE06 can hold up moments and open a false gap in a compound of a 4d or 5d metal that is really a metal, as many ruthenates and molybdates are.", "The remaining notes are on the crystal's structure and ground state.", "In its magnetic order, a distortion shifts atoms by up to 0.03 Å, which is averaged out in the structure that is given.", "By the formula's charges, its Ir has four 5d electrons, and in an octahedron spin–orbit coupling usually leaves such an ion with no moment (J = 0). So the real crystal may well have no moments on Ir, and no order of them. In our tests K₂OsBr₆ and Ba₂YIrO₆ kept their moments even with the coupling, though both are really non-magnetic (Warzanowski et al., doi:10.1103/PhysRevB.108.125120, 2023; and Hammerath et al., arXiv:1707.06027, 2017)."]}, "run_times": {"this_property": ["HSE06 single point with band energies, 2 runs (76 atoms, 9 k-points, spin-polarised): 2.5 min (bands at 2 k-points) and 4.3 min (bands at 5 k-points) on 32 vCPUs (AMD EPYC)."]}}